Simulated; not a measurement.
{"formula": "Ba3AlP3", "space_group": "Cmce", "property": "orbital make-up of the electronic states", "method": {"name": "r²SCAN+rVV10, with Löwdin's projections of the states", "program": "our DFT code", "known_error": "In our tests on 61 crystals, our DFT code and VASP agreed within 0.05 eV on a centre and 1 point on a share nine times in ten, but another choice of orbitals often changes a share by 10 to 60% of itself, and typically moves a centre by 0.1 eV, or by 0.3 for an early metal's d and 0.7 for a metal's p."}, "notes": ["Our DFT code projects the states on free atoms' orbitals, made orthogonal by Löwdin's method, and our own script averages over energy, so counts and shares are approximate.", "A shell's centre is the mean energy of the middle 80% of its filled states, over all its element's atoms, and its marks are the means around their 10% and 90% points. Its count includes its share of the bonds, so a formally empty shell has one too.", "Energies are from the valence-band top, and states are counted down to −17 eV. A shell may have gaps between its marks, so its centre is a mean and needn't be a level. Weight in a distant band can pull a mark far out, and the centre too.", "The shares of the highest filled and the lowest empty state are means over any states that are degenerate with them. Those within 0.3 eV can differ, since a flatter band nearby can outweigh that state.", "The rest of the states lies in shells that aren't named, such as most elements' outer s, or in no orbital, as between the atoms. Most metals' empty p shells aren't projected on, so their neighbours' counts and shares take in part of that weight.", "The empty d shell of Ba is projected on for the shares, and not for the counts.", "The d shell of Ba is wide enough to take in part of the neighbours' states, so its weight in the filled states can be too high.", "These states are calculated without spin–orbit coupling, which would split Ba 5p."], "caution": "The crystal's structure or ground state is in some doubt; see the notes after the results.", "values": {"filled_shells": {"Ba 5p": {"electrons_per_atom": 6.0, "centre_eV": -13.12, "lower_mark_eV": -13.5, "upper_mark_eV": -12.4}, "Al 3p": {"electrons_per_atom": 2.0, "centre_eV": null, "lower_mark_eV": null, "upper_mark_eV": -1.7}, "P 3p": {"electrons_per_atom": 4.7, "centre_eV": -1.41, "lower_mark_eV": -3.6, "upper_mark_eV": -0.4}}, "shares_within_0.3_eV_of_the_valence_band_top_percent": {"P 3p": 81, "Ba 5d": 14, "the rest": 5}, "shares_within_0.3_eV_of_the_conduction_band_bottom_percent": {"Ba 5d": 83, "P 3p": 8, "Al 3p": 1, "the rest": 8}, "shares_of_the_highest_filled_state_percent": {"P 3p": 88, "Ba 5d": 7, "the rest": 5}, "shares_of_the_lowest_empty_state_percent": {"Ba 5d": 85, "P 3p": 7, "the rest": 9}}, "structure": {"cell": {"a": 19.324, "b": 6.753, "c": 12.98}, "sites": [["Ba", "8f", 0, 0.1619, 0.1561], ["Ba", "16g", 0.1759, 0.1831, 0.8699], ["Al", "8d", 0.4183, 0, 0], ["P", "8f", 0, 0.2032, 0.4081], ["P", "16g", 0.155, 0.1849, 0.6172]], "relaxed_in": "r²SCAN+rVV10", "starting_structure": "a measured one from the Crystallography Open Database"}, "ground_state": {"method": "r²SCAN+rVV10", "program": "our DFT code", "energy_above_hull_meV_per_atom": 0, "magnetic_order": "none"}, "notes_on_the_results": {"notes": ["Part of Al 3p lies far down, among the s bands, which pull its lower mark down to −11.2 eV, and can pull its centre too, which comes out at −5.07 eV, so neither is given as a value.", "The highest energy at which Ba 5p holds most of the states is −12.82 eV, and the next band begins 2.20 eV above that.", "The remaining notes are on the crystal's structure and ground state.", "At its size, the gap in r²SCAN+rVV10 is typically 20 to 40% too narrow, by our tests, and can be under half the real one."]}, "run_times": {"this_property": ["Our DFT code, r²SCAN+rVV10 single point with density of states, 2 runs (28 atoms, 75 k-points, 405-point k-mesh for the density of states): 87 s to 1.7 min each on 16 vCPUs (AMD EPYC).", "Of these, the runs added for the analysis of the shells (methods run: r²SCAN+rVV10) used 23 vCPU-minutes.", "Of these, the runs added for the analysis of the band edges (methods run: r²SCAN+rVV10) used 27 vCPU-minutes.", "A calculation may also rest on runs that weren't added for it."]}}